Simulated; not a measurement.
{"formula": "La6PtS5", "space_group": "C2/m", "property": "orbital make-up of the electronic states", "method": {"name": "r²SCAN+rVV10, with Löwdin's projections of the states", "program": "our DFT code", "known_error": "In our tests on 61 crystals, our DFT code and VASP agreed within 0.05 eV on a centre and 1 point on a share nine times in ten, but another choice of orbitals often changes a share by 10 to 60% of itself, and typically moves a centre by 0.1 eV, or by 0.3 for an early metal's d and 0.7 for a metal's p."}, "notes": ["Our DFT code projects the states on free atoms' orbitals, made orthogonal by Löwdin's method, and our own script averages over energy, so counts and shares are approximate.", "A shell's centre is the mean energy of the middle 80% of its filled states, over all its element's atoms, and its marks are the means around their 10% and 90% points. Its count includes its share of the bonds, so a formally empty shell has one too.", "Energies are from the Fermi level, and states are counted down to −12 eV, or −17 for La 5d and S 3p. A shell may have gaps between its marks, so its centre is a mean and needn't be a level. Weight in a distant band can pull a mark far out, and the centre too.", "Densities of states are of both spins, and are converged to about 5%, except beside narrow peaks and in dips. Those at the Fermi level are averaged over about 0.1 eV, so beside a steep edge they take in its tail.", "The rest of the states lies in shells that aren't named, such as most elements' outer s, or in no orbital, as between the atoms. Most metals' empty p shells aren't projected on, so their neighbours' counts and shares take in part of that weight.", "The d shell of La is wide enough to take in part of the neighbours' states, so its weight in the filled states and at the Fermi level can be too high.", "The f shell of La is empty in the free atom, so its count is mixed in from other states, and its weight in the filled states and at the Fermi level depends much on the projection.", "These states are calculated without spin–orbit coupling, which would split Pt 5d."], "values": {"filled_shells": {"La 5d": {"electrons_per_atom": 2.1, "centre_eV": null, "lower_mark_eV": null, "upper_mark_eV": -0.3}, "La 4f": {"electrons_per_atom": 0.2, "centre_eV": -2.84, "lower_mark_eV": -4.7, "upper_mark_eV": -0.2}, "Pt 5d": {"electrons_per_atom": 8.9, "centre_eV": -3.6, "lower_mark_eV": -4.3, "upper_mark_eV": -3.3}, "S 3p": {"electrons_per_atom": 4.5, "centre_eV": -4.46, "lower_mark_eV": -5.2, "upper_mark_eV": -3.6}}, "states_at_the_fermi_level_per_eV_per_atom": 0.42, "mean_states_per_eV_per_atom_in_ranges_from_the_fermi_level": {"−1.5 to 0 eV": 0.33, "−0.3 to 0 eV": 0.53, "0 to 0.3 eV": 0.51, "0 to 1.5 eV": 0.77}, "shares_at_the_fermi_level_percent": {"La 5d": 73, "La 4f": 10, "S 3p": 5, "Pt 5d": 1, "the rest": 12}, "states_at_the_fermi_level_per_eV_per_atom_of_its_element": {"La 5d": 0.61, "La 4f": 0.083, "Pt 5d": 0.055, "S 3p": 0.046}}, "structure": {"cell": {"a": 7.247, "b": 12.512, "c": 7.229, "beta": 109.54}, "sites": [["La", "4i", 0.2512, 0, 0.7482], ["La", "8j", 0.2499, 0.3326, 0.7501], ["Pt", "2a", 0, 0, 0], ["S", "2d", 0, 0.5, 0.5], ["S", "4g", 0, 0.3338, 0], ["S", "4h", 0, 0.1683, 0.5]], "relaxed_in": "r²SCAN+rVV10", "starting_structure": "a calculated one from the Alexandria database"}, "ground_state": {"method": "r²SCAN+rVV10", "program": "our DFT code", "energy_above_hull_meV_per_atom": 21, "magnetic_order": "none"}, "notes_on_the_results": {"notes": ["Part of La 5d lies far down, among the s bands, which pull its lower mark down to −8.3 eV, and can pull its centre too, which comes out at −3.06 eV, so neither is given as a value.", "Within 1.5 eV of the Fermi level the density of states, per eV and atom and averaged over about 0.1 eV, is highest (1.34) at the upper end of that range. Unaveraged, it is under 0.002, as in a gap or a very light band, from about −3.03 to −0.93 eV."]}, "run_times": {"this_property": ["Our DFT code, r²SCAN+rVV10 single point with density of states (12 atoms, 180 k-points, 1,210-point k-mesh for the density of states): 53 s on 16 vCPUs (AMD EPYC)."]}}